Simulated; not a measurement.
{"film": "amorphous Sc₂O₃", "guest": "Au", "method": "Plane-wave PAW DFT in our DFT code, at Γ, in fixed periodic cells with one added atom of the guest. Many starts were proposed by a learned potential, and r²SCAN found every structure here, with a cutoff of 330 eV, coarse grids and a held total spin. Energies are single points at those structures, with a free spin and the program's search for lower electronic states, in r²SCAN, r²SCAN+rVV10 and PBEsol at 570 eV, and in HSE06 and DD-PBE0 at 510 eV. (The cutoffs are smooth, and the program's warnings quote their upper ends, 10% higher.) Another method may prefer another site, spin or path than r²SCAN's. DD-PBE0 is PBE0 with 1/ε∞ of exact exchange, here 0.23. A full shell with a wide gap was tested for a magnetic state only in r²SCAN. There is no spin–orbit coupling, and no thermal or zero-point term. A cell's highest filled and lowest empty Kohn–Sham levels are given where they lie at the guest, shifted for its images, which can put them outside the gap.", "cells": "The film is modelled by 6 periodic cells, with no surface, which were chosen from 11 for a low energy and a wide gap. First the learned potential PET-MAD-S 1.6 quenched them from the melt at a median rate of about 300 K/ps, with springs to keep hot anions from pairing. r²SCAN, in an earlier build of our DFT code, then aged each by keeping whichever of over 100 local disturbances lowered it, and r²SCAN+rVV10 relaxed it to zero stress. This record uses 2 of them.", "check_against_measurements": "We found no measured energy of solution or charge level to check these against. Ten ions' bonds in silica, two silicate glasses and As₂Se₃ were a mean of 3.7% from those in X-ray absorption, and mostly too long, which missed our mark of 3%. The measured ions have compensating charges nearby, which these lack, and six are in a glass of another composition.", "known_errors": "Cells scatter by a median 0.14 eV, and in 10 trials another seed's first search moved the stablest energy by a mean of 0.15 eV (each about 6% of a typical one), and at worst by 0.65 eV. In cells four times as large, 9 energies at charge +1 moved by a mean of 0.02 eV (about 1%), 16 at +2 by 0.10 eV (2%), and 10 at higher charges by 0.25 eV (5%), and at worst by 0.53 eV. About a tenth of charged sites have a potential that is centred away from the guest, and can be further off. VASP's r²SCAN, at the same structures, differed from 21 energies of solution by a mean of 0.04 eV (1.5%). A search twice as hard found a site over 0.1 eV lower for 16 of 81 charges, and ended that much higher for 3. Real films have rarer and deeper sites, and other defects, than a few small cells do, and their density may differ.", "film_alone": {"atoms_in_a_cell": {"O": 63, "Sc": 42}, "density_g_per_cm3": 3.88, "r²SCAN_permittivity_at_Γ_as_a_median_of_three_cells": {"static": 20.17, "optical": 4.29}, "gap_at_Γ_eV": {"r²SCAN": 4.35, "r²SCAN+rVV10": 4.34, "PBEsol": 3.83, "HSE06": 5.58, "DD-PBE0": 6.14}}, "definitions": "An energy of solution is that of moving one atom from its own crystal (fcc Au, relaxed in each semilocal method on a dense mesh), or from the vacuum, to the lowest site found in a cell. Any electrons go to or from the middle of that method's gap. A real contact sets another Fermi level, and each eV higher adds the charge × 1 eV, so a negative energy needn't mean that the metal dissolves. A charge is the whole cell's, and needn't be the guest's oxidation state. Its images are corrected by Kumagai and Oba's scheme. Charges from −1 to +3 were tried. A learned potential relaxed over 100 starts in a cell, in its voids and its bonds, and at each charge r²SCAN relaxed the lowest few and some others. In cell 2 r²SCAN also started from low sites found there for Ir and Rh. The guest replaces no atom, so a slow reaction with the film could end lower. A charge has values only if r²SCAN leaves no loose electron, hole or spin in the film in at least half of the cells, though the film's own bonds may take up or give a pair of electrons. A level under 0 or over the gap lies in a band. Two of the film's atoms count as bonded up to 0.33 Å over their covalent radii's sum, unless both are Si, Ge, B or P and they share two or more N, O or C neighbours. A bond is listed as broken or made only if their distance also changes by over 0.5 Å, and a metal's contacts with metals, Si or Ge aren't listed.", "stablest_charge_at_mid-gap": {"r²SCAN": "+1", "r²SCAN+rVV10": "+1", "PBEsol": "+1", "HSE06": "+1", "DD-PBE0": "+1"}, "its_mean_energy_of_solution_eV": {"from_its_crystal": {"r²SCAN": 1.9, "r²SCAN+rVV10": 1.78, "PBEsol": 1.66}, "from_the_free_atom": {"r²SCAN": -1.52, "r²SCAN+rVV10": -2.04, "PBEsol": -2.07, "HSE06": -0.95, "DD-PBE0": -0.96}}, "references'_moments_μB": {"the_free_atom": 1.0}, "mean_charge_levels_over_the_valence_edge_eV": {"r²SCAN": {"+3/+1": 0.86, "+1/−1": 2.79}, "r²SCAN+rVV10": {"+3/+1": 0.85, "+1/−1": 2.77}, "PBEsol": {"+3/+1": 0.73, "+1/−1": 2.6}, "HSE06": {"+3/+1": 1.54, "+1/−1": 3.7}, "DD-PBE0": {"+3/+1": 1.82, "+1/−1": 3.96}}, "methods_agree_on": {"the_stablest_charge": true, "the_sign_from_its_crystal": true, "the_sign_from_the_free_atom": true}, "by_charge": {"−1": {"mean_from_its_crystal_eV": {"r²SCAN+rVV10": 2.97, "PBEsol": 3.03}, "mean_from_the_free_atom_eV": {"r²SCAN+rVV10": -0.85, "PBEsol": -0.7, "HSE06": 0.86, "DD-PBE0": 0.81}, "r²SCAN_lowest_sites": {"cell 1": {"charge_correction_in_that_eV": 0.1, "film's_bonds_changed": {"broken": {"Sc–O": 7}, "made": {"Sc–O": 9}}, "neighbours_Å": "O 2.39, Sc 2.68, Sc 2.73, Sc 2.75, Sc 2.82", "guest's_Bader_charge_e": -0.68, "cell's_moment_μB": 0, "highest_filled_level": {"over_the_film's_valence_edge_eV": 0.93, "share_on_the_guest": 0.34}, "atoms_within_3.6_Å_of_the_guest_xyz": "O -1.11 -1.64 1.34; Sc -1.31 2.31 -0.34; Sc 1.10 1.59 1.93; Sc 1.92 1.64 -1.08; Sc -1.75 0.01 2.21; O -1.95 -1.72 -1.28; Sc -0.48 -2.92 -0.10; O 2.90 -0.20 -0.73; O 1.94 -0.18 2.32; O 0.69 -2.43 -1.72; O 1.47 -2.72 0.79; O -1.96 1.37 -2.13; O 1.26 0.83 -2.84; O 0.39 3.01 -1.42; O -2.65 1.83 1.14; Sc 2.01 -1.03 -2.56; O -0.54 1.40 3.12; Sc 3.03 -1.38 1.03; O -0.28 3.36 1.24; O 2.45 2.54 0.73"}, "cell 2": {"charge_correction_in_that_eV": 0.07, "film's_bonds_changed": {"broken": {"Sc–O": 11}, "made": {"Sc–O": 14}}, "neighbours_Å": "Sc 2.70, Sc 2.78, Sc 2.83, Sc 2.92, Sc 2.93", "guest's_Bader_charge_e": -0.67, "cell's_moment_μB": 0, "highest_filled_level": {"over_the_film's_valence_edge_eV": 1.11, "share_on_the_guest": 0.34}, "atoms_within_3.6_Å_of_the_guest_xyz": "O -0.42 -0.48 2.60; O 0.00 2.33 1.33; O 2.22 -0.32 1.48; Sc -2.10 0.73 -1.53; Sc -0.35 -2.11 -1.77; Sc -1.87 -1.52 1.48; Sc 1.19 1.25 -2.35; O 1.24 -0.73 -2.54; Sc 1.05 1.04 2.53; O -3.05 -0.57 0.03; O -0.60 2.24 -2.16; Sc 2.38 -2.10 0.67; O 1.11 -2.98 -0.70; O -2.69 2.11 -0.17; O 2.96 1.20 -1.22; O -1.76 -0.89 -2.89"}}}, "0": {"mean_from_its_crystal_eV": {"r²SCAN": 3.25, "r²SCAN+rVV10": 3.11, "PBEsol": 3.01}, "mean_from_the_free_atom_eV": {"r²SCAN": -0.18, "r²SCAN+rVV10": -0.71, "PBEsol": -0.72, "HSE06": 0.6, "DD-PBE0": 0.58}, "r²SCAN_lowest_sites": {"cell 1": {"from_its_crystal_eV": 3.56, "film's_bonds_changed": {"broken": {"Sc–O": 2}}, "neighbours_Å": "O 2.31, O 2.34, O 2.43, Sc 2.71, Sc 2.87, Sc 2.87, Sc 2.91", "guest's_Bader_charge_e": -0.17, "cell's_moment_μB": 1.0, "guest's_Hirshfeld_moment_μB": 0.34, "highest_filled_level": {"over_the_film's_valence_edge_eV": 2.31, "share_on_the_guest": 0.35}, "lowest_empty_level": {"over_the_film's_valence_edge_eV": 3.03, "share_on_the_guest": 0.35}, "atoms_within_3.6_Å_of_the_guest_xyz": "O 0.63 0.40 -2.18; O 0.86 1.30 1.74; O 0.28 -2.35 -0.52; Sc -0.48 0.05 2.66; O -2.64 -0.61 0.70; Sc -2.36 1.56 0.46; Sc 1.87 -1.40 -1.66; Sc -0.54 2.18 -1.81; Sc -1.38 -2.41 0.85; O 2.87 -0.66 0.01; O -2.34 1.13 -1.53; O -0.97 3.08 0.04; Sc 2.66 0.25 1.84; O 1.37 -1.03 2.90; O -1.03 -1.92 2.78"}, "cell 2": {"from_its_crystal_eV": 2.94, "film's_bonds_changed": {"broken": {"Sc–O": 11}, "made": {"Sc–O": 10}}, "neighbours_Å": "O 2.19, O 2.31, Sc 2.82, Sc 2.83, Sc 3.08", "guest's_Bader_charge_e": -0.19, "cell's_moment_μB": 1.0, "guest's_Hirshfeld_moment_μB": 0.33, "highest_filled_level": {"over_the_film's_valence_edge_eV": 2.41, "share_on_the_guest": 0.34}, "lowest_empty_level": {"over_the_film's_valence_edge_eV": 3.22, "share_on_the_guest": 0.33}, "atoms_within_3.6_Å_of_the_guest_xyz": "O 0.48 0.19 2.13; O 0.61 0.31 -2.20; Sc -2.22 -1.63 0.60; Sc -0.41 -1.75 -2.18; O -2.71 -0.19 -0.85; Sc -1.17 1.37 -2.27; O 2.89 0.33 0.71; O 1.29 -2.46 -1.18; Sc 1.82 1.68 1.77; O 0.62 2.91 0.68; Sc 2.65 -1.54 0.23; O -1.96 2.46 -0.80; O -1.28 -2.97 -0.62; Sc 0.47 -1.58 3.01; O 1.53 -2.62 1.66; Sc -3.18 1.35 0.55; O -1.19 -2.47 2.20; Sc -1.00 1.30 3.11; O -2.86 -0.21 2.10"}}}, "+1": {"mean_from_its_crystal_eV": {"r²SCAN": 1.9, "r²SCAN+rVV10": 1.78, "PBEsol": 1.66}, "mean_from_the_free_atom_eV": {"r²SCAN": -1.52, "r²SCAN+rVV10": -2.04, "PBEsol": -2.07, "HSE06": -0.95, "DD-PBE0": -0.96}, "r²SCAN_lowest_sites": {"cell 1": {"from_its_crystal_eV": 2.13, "charge_correction_in_that_eV": 0.02, "film's_bonds_changed": {"broken": {"Sc–O": 2}, "made": {"Sc–O": 2}}, "neighbours_Å": "O 1.97, O 2.00, Sc 3.10", "guest's_Bader_charge_e": 0.34, "cell's_moment_μB": 0, "atoms_within_3.6_Å_of_the_guest_xyz": "O 0.16 0.54 1.89; O -0.04 -0.42 -1.96; Sc -1.24 1.40 -2.03; O 2.52 -1.26 0.13; Sc 1.34 -2.08 -1.50; O 0.84 2.07 -1.85; O -1.82 2.36 -0.39; Sc 2.16 -0.51 2.03; Sc -1.28 -0.62 2.67; O -0.21 -3.00 -0.41; O 2.52 1.41 1.00; Sc -2.91 0.96 0.48; O -2.79 -1.18 0.88; O -2.95 0.26 -1.44; Sc 0.77 2.47 2.06; O 0.86 -1.71 3.01"}, "cell 2": {"from_its_crystal_eV": 1.68, "charge_correction_in_that_eV": 0.08, "film's_bonds_changed": {"broken": {"Sc–O": 11}, "made": {"Sc–O": 9}}, "neighbours_Å": "O 1.99, O 1.99, Sc 3.00, Sc 3.18", "guest's_Bader_charge_e": 0.29, "cell's_moment_μB": 0, "atoms_within_3.6_Å_of_the_guest_xyz": "O 0.17 0.08 -1.98; O 0.04 0.00 1.99; O 2.67 0.09 0.90; Sc 1.54 1.49 1.89; O 0.30 2.77 0.85; O -2.82 -0.36 -0.79; Sc -1.58 1.17 -2.20; Sc 2.42 -1.75 0.29; Sc -0.72 -1.95 -2.17; O 1.01 -2.61 -1.13; Sc -2.52 -1.81 0.66; O -2.27 2.31 -0.73; Sc 0.19 -1.75 3.02; O 1.25 -2.79 1.70; O -1.53 -3.09 -0.57; Sc 1.57 1.68 -2.71"}}}, "+2": {"mean_from_its_crystal_eV": {"r²SCAN": 3.64, "r²SCAN+rVV10": 3.5, "PBEsol": 3.34}, "mean_from_the_free_atom_eV": {"r²SCAN": 0.21, "r²SCAN+rVV10": -0.32, "PBEsol": -0.4, "HSE06": 0.77, "DD-PBE0": 0.76}, "r²SCAN_lowest_sites": {"cell 1": {"from_its_crystal_eV": 3.79, "charge_correction_in_that_eV": 0.22, "film's_bonds_changed": {"broken": {"Sc–O": 7}, "made": {"Sc–O": 3}}, "neighbours_Å": "O 2.01, O 2.04, O 2.18, Sc 3.11, Sc 3.12", "guest's_Bader_charge_e": 0.69, "cell's_moment_μB": 1.0, "guest's_Hirshfeld_moment_μB": 0.39, "highest_filled_level": {"over_the_film's_valence_edge_eV": 0.08, "share_on_the_guest": 0.35}, "lowest_empty_level": {"over_the_film's_valence_edge_eV": 1.05, "share_on_the_guest": 0.38}, "atoms_within_3.6_Å_of_the_guest_xyz": "O 0.11 -1.86 -0.75; O -0.41 1.63 1.16; O 0.18 0.54 -2.11; O 2.76 -0.14 0.03; O -2.69 -0.09 0.88; Sc -1.17 0.41 2.64; O 0.88 -0.42 2.77; Sc 1.65 -1.23 -2.17; Sc -1.99 -2.15 1.04; Sc 2.42 0.59 1.88; Sc -0.94 2.41 -2.06; O -2.70 1.41 -1.42; Sc -2.57 2.12 0.53; O -1.42 -1.59 2.90"}, "cell 2": {"from_its_crystal_eV": 3.48, "charge_correction_in_that_eV": 0.33, "film's_bonds_changed": {"broken": {"Sc–O": 13}, "made": {"Sc–O": 9}}, "neighbours_Å": "O 2.00, O 2.01, O 2.37, O 2.48", "guest's_Bader_charge_e": 0.66, "cell's_moment_μB": 1.0, "guest's_Hirshfeld_moment_μB": 0.4, "highest_filled_level": {"over_the_film's_valence_edge_eV": 0.22, "share_on_the_guest": 0.35}, "lowest_empty_level": {"over_the_film's_valence_edge_eV": 1.19, "share_on_the_guest": 0.39}, "atoms_within_3.6_Å_of_the_guest_xyz": "O 0.20 0.08 -1.99; O -0.04 -0.05 2.01; O -2.23 -0.42 -0.67; O 2.37 0.07 0.71; Sc 1.45 1.49 1.92; O 0.23 2.70 0.82; Sc 2.28 -1.87 0.31; Sc -1.55 1.20 -2.24; O 0.88 -2.65 -1.09; Sc -0.86 -1.96 -2.10; Sc -2.59 -1.91 0.73; O -2.35 2.27 -0.75; O 1.16 -2.86 1.74; Sc 1.56 1.63 -2.72; Sc 0.10 -1.79 3.05"}}}, "+3": {"mean_from_its_crystal_eV": {"r²SCAN": 4.54, "r²SCAN+rVV10": 4.41, "PBEsol": 4.03}, "mean_from_the_free_atom_eV": {"r²SCAN": 1.11, "r²SCAN+rVV10": 0.59, "PBEsol": 0.3, "HSE06": 1.54, "DD-PBE0": 1.55}, "r²SCAN_lowest_sites": {"cell 1": {"from_its_crystal_eV": 4.53, "charge_correction_in_that_eV": 0.62, "film's_bonds_changed": {"broken": {"Sc–O": 4}, "made": {"Sc–O": 2}}, "neighbours_Å": "O 1.96, O 2.00, O 2.03, O 2.06", "guest's_Bader_charge_e": 1.06, "cell's_moment_μB": 0, "lowest_empty_level": {"over_the_film's_valence_edge_eV": 2.03, "share_on_the_guest": 0.39}, "atoms_within_3.6_Å_of_the_guest_xyz": "O 0.97 -1.57 0.65; O -0.88 1.77 -0.32; O 1.50 0.80 -1.12; O -1.72 -0.78 0.81; O 1.08 1.13 2.17; Sc -2.46 0.83 -1.23; O -1.03 -0.17 -2.73; Sc -0.35 2.43 1.59; Sc 0.94 -0.47 -2.79; Sc 2.09 -0.62 2.34; Sc -0.84 -2.45 1.93; Sc 0.64 2.89 -1.40; O 1.43 -2.25 -1.99; Sc 2.77 -2.09 -0.27; O 1.17 3.32 0.49"}, "cell 2": {"from_its_crystal_eV": 4.54, "charge_correction_in_that_eV": 0.79, "film's_bonds_changed": {"broken": {"Sc–O": 14}, "made": {"Sc–O": 12}}, "neighbours_Å": "O 1.97, O 2.00, O 2.01, O 2.05", "guest's_Bader_charge_e": 1.07, "cell's_moment_μB": 0, "lowest_empty_level": {"over_the_film's_valence_edge_eV": 1.8, "share_on_the_guest": 0.38}, "atoms_within_3.6_Å_of_the_guest_xyz": "O 0.20 0.15 -1.95; O -0.20 -0.04 1.99; O -1.86 -0.46 -0.61; O 1.97 0.16 0.54; Sc 1.30 1.57 1.97; O 0.09 2.72 0.82; Sc 2.12 -1.86 0.36; O 0.74 -2.65 -1.05; Sc -1.65 1.25 -2.13; Sc -1.00 -1.97 -2.06; Sc -2.67 -1.79 0.79; O -2.62 2.18 -0.60; O 1.00 -2.83 1.78; Sc 1.48 1.72 -2.72; Sc -0.05 -1.77 3.11"}}}}, "doubts": ["Some of these results are doubtful; see the notes after them."], "notes_on_the_results": {"doubts": ["At charge −1 in cell 2, the film ends 0.20 eV lower in r²SCAN once the guest is taken out again, and that gain isn't counted."]}, "run_times": ["the guest's starting places, by geometry alone, 2 runs: 6 to 11 s each on 4 vCPUs (AMD EPYC 9755).", "relaxations with a learned potential, and not DFT, 20 runs (106 atoms): 3 to 14 s each on one shared H100.", "relaxations at each charge, in r²SCAN at the searches' cutoff, in our DFT code, 2 runs (106 atoms): 92 to 105 s each on one H100.", "single points in r²SCAN, then r²SCAN+rVV10, then PBEsol, with the search for lower states, in our DFT code, 12 runs (105 to 106 atoms): 90 to 1,022 s each on 8 vCPUs (AMD EPYC, AMD EPYC 9755).", "single points in HSE06, then DD-PBE0, with the search for lower states, in our DFT code, 2 runs (105 atoms): 17 to 23 s each on one H200.", "relaxations of the film with the guest taken out, in r²SCAN at the searches' cutoff, in our DFT code, 3 runs (105 atoms): 266 to 650 s each on 4 vCPUs (AMD EPYC 9755).", "single points in r²SCAN, with the search for lower states, in our DFT code, 3 runs (105 atoms): 134 to 376 s each on 8 vCPUs (AMD EPYC 9755).", "single points in HSE06, then DD-PBE0, with the search for lower states, in our DFT code, 10 runs (106 atoms): 16 to 59 s each on one H100.", "relaxations at each charge, in r²SCAN at the searches' cutoff, in our DFT code, 6 runs (106 atoms): 208 to 983 s each on 4 vCPUs (AMD EPYC 9755).", "the free atom in r²SCAN, in our DFT code (1 atoms): 26 s on 8 vCPUs (AMD EPYC).", "the free atom in r²SCAN+rVV10, in our DFT code (1 atoms): 33 s on 8 vCPUs (AMD EPYC).", "the free atom in PBEsol, in our DFT code (1 atoms): 16 s on 8 vCPUs (AMD EPYC).", "the free atom in HSE06, in our DFT code (1 atoms): 22 s on 8 vCPUs (AMD EPYC).", "the free atom in DD-PBE0, in our DFT code (1 atoms): 39 s on 8 vCPUs (AMD EPYC 9755).", "the guest's own crystal, relaxed in r²SCAN, in our DFT code (1 atoms): 10 s on 8 vCPUs (AMD EPYC).", "the guest's own crystal, relaxed in r²SCAN+rVV10, in our DFT code (1 atoms): 11 s on 8 vCPUs (AMD EPYC).", "the guest's own crystal, relaxed in PBEsol, in our DFT code (1 atoms): 8 s on 8 vCPUs (AMD EPYC)."]}